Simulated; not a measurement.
{"formula": "Li4PdSn", "space_group": "Cmcm", "property": "band gap", "method": {"name": "HSE06, without phonons or spin–orbit coupling", "program": "dft", "known_error": "In our tests HSE06 closed several narrow gaps, of up to 0.3 eV, and an optical one of 0.75 eV. A zero can also be false where the real crystal has a lower symmetry."}, "structure": {"cell": {"a": 5.349, "b": 15.668, "c": 4.544}, "sites": [["Li", "8g", 0.2453, 0.0401, 0.25], ["Li", "8g", 0.248, 0.2075, 0.25], ["Pd", "4c", 0, 0.8806, 0.25], ["Sn", "4c", 0, 0.3717, 0.25]], "relaxed_in": "r²SCAN", "starting_structure": "a calculated one from the Alexandria database"}, "values": {"band_gap_eV": 0.0, "band_gap_with_spin_orbit_eV": null}, "ground_state": {"method": "r²SCAN", "program": "dft", "energy_above_hull_meV_per_atom": 3, "band_gap_eV": 0.0, "band_gap_with_spin_orbit_eV": 0.0, "magnetic_order": "none"}, "notes_on_the_results": {"notes": ["HSE06 with spin–orbit coupling wasn't run, since so plain a metal would have no gap with it either."]}, "run_times": {"this_property": ["HSE06 single point with band energies (12 atoms, 90 k-points, bands at 10 k-points): 32 s on 16 vCPUs (Intel Xeon)."]}}